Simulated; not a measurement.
{"formula": "Sc4NIBr4", "space_group": "C2/m", "property": "electric field gradients and quadrupole couplings", "method": {"name": "r²SCAN+rVV10", "program": "dft", "known_error": "In our tests on 74 crystals, 83 quadrupole couplings of various elements lay typically 10% from the measured ones, and within 25% four times in five, though small ones can be far off."}, "notes": ["The gradients are for atoms at rest. Vzz is the tensor's principal value of largest size. A coupling is the size of eQVzz/h, for the isotope's tabulated quadrupole moment Q (Stone, IAEA, INDC(NDS)-0833, 2021). A site's number counts its element's sites in the structure's order.", "Spin–orbit coupling is left out, which can move the gradients at and beside I. In our tests it moved some heavy elements' by next to nothing, and Bi's in Bi₂Se₃ by over half."], "caution": "Some of these results are doubtful; see the notes after them.", "structure": {"cell": {"a": 16.649, "b": 3.606, "c": 7.849, "beta": 103.6}, "sites": [["Sc", "4i", 0.132, 0, 0.0657], ["Sc", "4i", 0.5006, 0, 0.1838], ["N", "2a", 0, 0, 0], ["I", "2c", 0, 0, 0.5], ["Br", "4i", 0.3326, 0, 0.1647], ["Br", "4i", 0.3334, 0, 0.6734]], "relaxed_in": "r²SCAN+rVV10", "starting_structure": "a calculated one from the Open Quantum Materials Database"}, "values": {"sites": {"Sc1": {"Vzz_1e21_V_per_m2": 1.24, "asymmetry": 0.25, "isotope": "45Sc", "quadrupole_coupling_size_MHz": 6.59, "highest_NQR_line_MHz": 1.4}, "Sc2": {"Vzz_1e21_V_per_m2": 0.95, "asymmetry": 0.45, "isotope": "45Sc", "quadrupole_coupling_size_MHz": 5.07, "highest_NQR_line_MHz": 1.06}, "N": {"Vzz_1e21_V_per_m2": -2.05, "asymmetry": 0.02, "isotope": "14N", "quadrupole_coupling_size_MHz": 1.01, "highest_NQR_line_MHz": 0.764}, "I": {"Vzz_1e21_V_per_m2": 33.3, "asymmetry": 0.75, "isotope": "127I", "quadrupole_coupling_size_MHz": 554, "highest_NQR_line_MHz": 153}, "Br1": {"Vzz_1e21_V_per_m2": 10.2, "asymmetry": 0.2, "Vzz_axis": "at 61° to its shortest bond (to Sc)", "isotope": "79Br", "quadrupole_coupling_size_MHz": 76.2, "highest_NQR_line_MHz": 38.4}, "Br2": {"Vzz_1e21_V_per_m2": 7.18, "asymmetry": 0.5, "Vzz_axis": "at 54° to its shortest bond (to Sc)", "isotope": "79Br", "quadrupole_coupling_size_MHz": 53.6, "highest_NQR_line_MHz": 27.9}}}, "ground_state": {"method": "r²SCAN+rVV10", "program": "dft", "energy_above_hull_meV_per_atom": 23, "magnetic_order": "none"}, "notes_on_the_results": {"notes": ["By Löwdin's projections, Br1's p orbital along the axis of Vzz holds 1.76 electrons, and the two across it 1.82 each on average; Br2's p orbital along the axis of Vzz holds 1.76 electrons, and the two across it 1.81 each on average. These counts move charge from anions to cations, so they compare only between sites with like neighbours, and to about 0.03 electron. In our tests an imbalance of under 0.2 electron followed the gradient poorly.", "At Sc1, Sc2, N and I, a coarser mesh of k-points may change the gradient by up to a quarter, or by 0.04 × 10²¹ V/m² where it is small.", "The remaining notes are on the crystal's structure and ground state.", "The crystal's strongest bonds, judged by their lengths, formed layers before its relaxation, and now form a three-dimensional network.", "The ground state's bands, in r²SCAN+rVV10, touch or overlap only slightly, and that functional can close a real gap."]}, "run_times": {"this_property": ["r²SCAN+rVV10 single point with electric field gradients, 2 runs (10 atoms): 24 s (972 k-points) and 48 s (2,000 k-points) on 16 vCPUs (Intel Xeon).", "r²SCAN+rVV10 single point (10 atoms, 450 k-points): 34 s on 16 vCPUs (Intel Xeon).", "Together these used 28 vCPU-minutes."]}}